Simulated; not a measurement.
{"formula": "Ca2YBiO6", "space_group": "R3", "property": "Seebeck coefficient against doping and temperature", "of": {"carriers": "electrons"}, "method": {"name": "Boltzmann equation at a constant relaxation time, on HSE06's bands with spin–orbit coupling, as our own script fitted them to its levels and r²SCAN's", "program": "The DFT code and BoltzTraP2 26.3.1", "known_error": "In our only tests with gaps over 1 eV in r²SCAN, on three oxides and TiCoSb, whose gaps reach 2.2 eV, it fell short of all 14 measured coefficients, typically by a third."}, "notes": ["BoltzTraP2 interpolated the bands from 163 k-points that symmetry leaves distinct, and misses further points near the edges by about 3 meV.", "Each mass is that of one parabolic band with as many electrons and the same conductivity or Seebeck coefficient.", "The values without an axis are for grains of all orientations side by side.", "While one sign of carrier conducts, the coefficient depends on how the relaxation time changes with energy, and not on its length. The second set of values has scattering in proportion to the density of states, which in doped crystals missed measurements by more, nearly always falling short, and sometimes had the wrong sign.", "Doping only moves the Fermi level in the static crystal's bands, which is crude at 10²¹ per cm³. Phonon drag and polarons are left out, and whether the crystal can be so doped or so heated isn't calculated.", "The remaining notes are on the crystal's structure and ground state.", "The gap in r²SCAN is typically 20 to 30% too narrow, by our tests."], "values": {"net_doping_per_cm3": [1e+18, 1e+19, 1e+20, 1e+21], "seebeck_coefficient_microvolt_per_K": {"300 K": [-442, -250, -105, -64], "600 K": [-582, -387, -218, -112], "900 K": [-679, -482, -295, -142]}, "seebeck_coefficient_with_scattering_by_density_of_states_microvolt_per_K": {"300 K": [-382, -193, -39, -2], "600 K": [-478, -282, -101, 3], "900 K": [-552, -355, -165, -22]}, "seebeck_coefficient_by_axis_microvolt_per_K": {"a": {"300 K": [-442, -250, -104, -64], "600 K": [-581, -386, -217, -111], "900 K": [-678, -481, -294, -142]}, "c": {"300 K": [-442, -250, -105, -65], "600 K": [-583, -388, -220, -113], "900 K": [-681, -484, -297, -144]}}, "conductivity_over_relaxation_time_1e18_per_ohm_m_s": {"300 K": [0.04, 0.4, 3.5, 23], "600 K": [0.033, 0.32, 2.9, 21], "900 K": [0.024, 0.24, 2.3, 17]}, "conductivity_over_relaxation_time_by_axis_1e18_per_ohm_m_s": {"a": {"300 K": [0.039, 0.39, 3.5, 23], "600 K": [0.032, 0.32, 2.9, 20], "900 K": [0.024, 0.24, 2.2, 17]}, "c": {"300 K": [0.041, 0.41, 3.6, 25], "600 K": [0.034, 0.33, 3.1, 22], "900 K": [0.025, 0.25, 2.4, 18]}}, "fermi_level_above_the_conduction_band_bottom_eV": {"300 K": [-0.07, 0.0, 0.1, 0.27], "600 K": [-0.2, -0.08, 0.06, 0.24], "900 K": [-0.39, -0.21, -0.02, 0.2]}, "conductivity_mass_in_electron_masses": {"300 K": [0.7, 0.71, 0.8, 1.2], "600 K": [0.87, 0.87, 0.96, 1.4], "900 K": [1.2, 1.2, 1.2, 1.6]}, "seebeck_mass_in_electron_masses": {"300 K": [0.67, 0.68, 0.82, 2.2], "600 K": [0.99, 1.0, 1.2, 2.1], "900 K": [1.4, 1.4, 1.5, 1.9]}, "highest_power_factor_over_relaxation_time_1e10_W_per_m_K2_s": {"300 K": 9.9, "600 K": 26, "900 K": 35}, "doping_at_that_power_factor_per_cm3": {"300 K": 8e+20, "600 K": 9e+20, "900 K": 8e+20}, "seebeck_coefficient_at_that_power_factor_microvolt_per_K": {"300 K": -71, "600 K": -117, "900 K": -154}, "with_a_coefficient_of_at_least_100_microvolt_per_K": {"highest_power_factor_over_relaxation_time_1e10_W_per_m_K2_s": {"300 K": 4.1}, "doping_at_that_power_factor_per_cm3": {"300 K": 1e+20}, "seebeck_coefficient_at_that_power_factor_microvolt_per_K": {"300 K": -100}}, "gap_of_these_bands_eV": 3.83}, "structure": {"cell": {"a": 5.77, "c": 14.835}, "sites": [["Ca", "3a", 0, 0, 0], ["Ca", "3a", 0, 0, 0.4981], ["Y", "3a", 0, 0, 0.2212], ["Bi", "3a", 0, 0, 0.7152], ["O", "9b", 0.0594, 0.3415, 0.7849], ["O", "9b", 0.0678, 0.7001, 0.2893]], "relaxed_in": "r²SCAN", "starting_structure": "a calculated one from the Alexandria database"}, "ground_state": {"method": "r²SCAN", "program": "dft", "energy_above_hull_meV_per_atom": 0, "magnetic_order": "none"}, "notes_on_the_results": {"notes": ["The bands are r²SCAN's, corrected by a fit to HSE06's own levels at 74 k-points. Near the edges the fit misses a point that is left out of it by about 9 meV, on average.", "The bands have a gap of 3.83 eV, against a gap of 2.82 eV in r²SCAN with spin–orbit coupling.", "Within 0.3 eV of their bottom, the conduction bands have minima at Γ (one valley) and at the zone-boundary point k = (0, 0.5, 1) (3 valleys, 0.17 eV higher). Here k is in the reciprocal axes of the conventional cell. Near the valence band's top the fit misses one of HSE06's own levels by 54 meV. Valleys with a barrier of under 15 meV between them count as one.", "The highest power factor is sought among the dopings of 10¹⁷ to 10²¹ per cm³ that give the coefficient the carriers' own sign, and leave the Fermi level within 0.5 eV of the gap. At 300 K its coefficient is under 100 μV/K in size, so the carriers' own conduction of heat would leave a poor thermoelectric."]}, "run_times": {"this_property": ["r²SCAN+SOC single point with band energies, 3 runs (10 atoms, 4×4×4 k-mesh): from 15 s (bands at 56 k-points) to 22 s (bands at 89 k-points) on 16 vCPUs (AMD EPYC), summing to 55 s.", "r²SCAN+SOC single point with band energies (10 atoms, 4×4×4 k-mesh, bands at 6 k-points): 21 s on 4 vCPUs (AMD EPYC).", "Gaussian-process model of a hybrid's correction to the bands, 4 runs: 2 to 4 s each on 4 vCPUs (AMD EPYC), summing to 11 s.", "HSE06+SOC single point with band energies, 3 runs (10 atoms, 3×3×3 k-mesh, light settings): from 91 s (bands at 20 k-points) to 2.2 min (bands at 28 k-points) on 16 vCPUs (AMD EPYC), summing to 5.3 min.", "BoltzTraP2, band interpolation and Boltzmann transport (10 atoms, 24 bands, 163 irreducible k-points): 10 s on 4 vCPUs (AMD EPYC).", "BoltzTraP2, band interpolation and search for valleys (10 atoms, 24 bands, 163 irreducible k-points): 3 s on 4 vCPUs (AMD EPYC).", "Together these used 1.7 vCPU-hours."]}}